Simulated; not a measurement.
{"formula": "CdSnAsP", "space_group": "I2_12_12_1", "property": "band gap", "method": {"name": "HSE06, without phonons or spin–orbit coupling, but for the values that name the coupling", "program": "dft"}, "notes": ["The change that spin–orbit coupling makes to the gap is from HSE06 made self-consistent with it.", "In our tests on 16 gaps under 4 eV, HSE06 with the coupling was 0.2 eV narrower than measured on average, and it can be 1 eV narrower in an ionic crystal."], "structure": {"cell": {"a": 5.97, "b": 6.038, "c": 11.778}, "sites": [["Cd", "4c", 0, 0.25, 0.1158], ["Sn", "4c", 0, 0.25, 0.6238], ["As", "4a", 0.2478, 0, 0.25], ["P", "4b", 0.25, 0.5122, 0]], "relaxed_in": "r²SCAN+rVV10", "starting_structure": "a calculated one, made by putting other elements into a structure from the Materials Project or the Crystallography Open Database and relaxing it with the learned potential PET-OMat"}, "values": {"band_gap_eV": 0.75, "gap_type": "direct", "valence_top_at": "Γ", "conduction_bottom_at": "Γ", "least_direct_gap_eV": 0.75, "band_gap_with_spin_orbit_eV": 0.69, "least_direct_gap_with_spin_orbit_eV": 0.69}, "ground_state": {"method": "r²SCAN+rVV10", "program": "dft", "energy_above_hull_meV_per_atom": 4, "band_gap_eV": 0.39, "band_gap_with_spin_orbit_eV": 0.36, "magnetic_order": "none"}, "notes_on_the_results": {"on_the_method": {"known_error": "In our tests on 27 semiconductors to which it gave under 1 eV, HSE06 missed the measured gap by 0.2 eV on average."}}, "run_times": {"this_property": ["HSE06 single point, 2 runs (8 atoms): 13 s (16 k-points) and 52 s (75 k-points) on 16 vCPUs.", "HSE06+SOC single point (8 atoms, 16 k-points): 65 s on 16 vCPUs (AMD EPYC).", "Together these used 35 vCPU-minutes."]}}